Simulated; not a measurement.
{"formula": "Fe2P2O7·2H2O", "space_group": "P2_1/c", "property": "refractive index and optical absorption", "method": {"name": "r²SCAN+U by independent particles, moved to HSE06's gap, without excitons, local fields, phonons or spin–orbit coupling", "program": "dft", "known_error": "We have no test on magnets, and in our tests on 54 other crystals with direct gaps over 1.2 eV, it missed the refractive index measured below the gap by 3% on average."}, "notes": ["In a magnet one shift for all transitions is crude, and those within an ion's own shell, which colour many such crystals, are missing.", "The onsets share the error of HSE06's gap. In our tests on 44 magnetic insulators of 3d metals, HSE06 missed the measured gap, mostly an edge of absorption, by 0.7 eV on average, and was usually too wide.", "The remaining notes are on the crystal's structure and ground state.", "In our tests on oxides, the gap in r²SCAN with a U missed measured ones by 0.5 eV on average, and was about as often too wide as too narrow.", "r²SCAN+U can choose the wrong magnetic order, or give one to a crystal that really has none."], "caution": "Some of these results are doubtful; see the notes after them.", "values": {"refractive_index_at_long_wavelengths": 1.65, "electronic_permittivity": 2.73, "refractive_index_at_589_nm": 1.67, "refractive_index_at_589_nm_by_polarisation": {"at 49° from a": 1.66, "along b": 1.67, "at 11° from c": 1.67}, "birefringence_at_long_wavelengths": 0.016, "birefringence_at_589_nm": 0.016, "abbe_number": 60, "onset_of_direct_absorption_at_1_per_μm_eV": 4.42, "onset_above_band_gap_eV": 0.34, "onset_of_direct_absorption_at_10_per_μm_eV": 7.19, "direct_absorption_at_589_nm_per_μm": 0, "efficiency_of_an_ideal_solar_cell_0.5_μm_thick_by_direct_absorption_percent": 0.0}, "structure": {"cell": {"a": 6.461, "b": 14.2, "c": 9.271, "beta": 127.66}, "sites": [["Fe", "4e", 0.1864, 0.1107, 0.4209], ["Fe", "4e", 0.2875, 0.7458, 0.8418], ["H", "4e", 0.0158, 0.5503, 0.6825], ["H", "4e", 0.1617, 0.0243, 0.7639], ["H", "4e", 0.3506, 0.601, 0.5222], ["H", "4e", 0.4578, 0.1723, 0.8254], ["P", "4e", 0.1551, 0.1875, 0.0814], ["P", "4e", 0.3827, 0.5848, 0.1449], ["O", "4e", 0.047, 0.5032, 0.2873], ["O", "4e", 0.0665, 0.2018, 0.1996], ["O", "4e", 0.064, 0.6623, 0.6146], ["O", "4e", 0.1913, 0.6433, 0.1516], ["O", "4e", 0.3309, 0.2311, 0.6063], ["O", "4e", 0.3353, 0.0944, 0.1582], ["O", "4e", 0.3202, 0.019, 0.6267], ["O", "4e", 0.4224, 0.6239, 0.0101], ["O", "4e", 0.4742, 0.6507, 0.5527]], "relaxed_in": "r²SCAN+U (U = 2.5 eV on Fe)", "starting_structure": "a measured one from the Crystallography Open Database"}, "ground_state": {"method": "r²SCAN+U", "program": "dft", "energy_above_hull_meV_per_atom": 0, "magnetic_order": "antiferromagnetic"}, "notes_on_the_results": {"notes": ["Every transition is moved up by 0.65 eV, which makes the least direct gap 4.08 eV, as in HSE06. That is also its band gap.", "The transition across r²SCAN+U's least direct gap is forbidden or nearly so: its Kane energy 2|p|²/m is under 0.01 eV. No transition at that point up to 3.0 eV higher has a mean Kane energy of 1 eV.", "Direct absorption that is under 1 per μm, but can still matter in a thick piece, begins at the least direct gap of 4.08 eV.", "Some polarisation reaches 1 per μm at 4.22 eV, but from 5.08 to 5.60 eV none does, and only at 5.68 eV do they all. The first polarisation lies along b and the last at 55° from a, 90° apart. In between, the strongest absorption falls back to 0.04 per μm, at 5.32 eV.", "A weaker band lies below the main absorption, and the onset at 1 per μm may be either's."]}, "run_times": {"this_property": ["HSE06 single point (136 atoms, 4 k-points, spin-polarised): 2.6 min on 32 vCPUs (AMD EPYC).", "r²SCAN+U single point with independent-particle optics (136 atoms, 32 k-points, 806 bands, k·p interpolation between the k-points, spin-polarised): 11 min on 16 vCPUs (AMD EPYC).", "r²SCAN+U single point with independent-particle optics (136 atoms, 32 k-points, 1 k-point for the optics, 269 empty bands, spin-polarised): 7.0 min on 32 vCPUs (AMD EPYC).", "Together these used 7.9 vCPU-hours."]}}